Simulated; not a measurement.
{"formula": "Sc5Ni", "space_group": "C2/m", "property": "Bader charges", "method": {"name": "r²SCAN, with Bader's analysis of the density", "program": "our DFT code", "known_error": "In our tests on over 100 crystals, our DFT code's and VASP's mean charges of an element differed by 0.01 e in the median, and by about 0.3 e at most, in perchlorates, where our DFT code's match a calculation with all the electrons."}, "notes": ["A Bader charge is not an oxidation state: in a salt it's usually smaller, and in an alloy it also counts how the atoms share the space.", "Our own script averages the atoms' charges, and gives any maximum of the density on a bond between two like atoms of a non-metal or metalloid to those atoms.", "Electrons between the atoms, as in an electride, count as an atom's unless the density has a maximum there.", "The remaining notes are on the crystal's structure and ground state.", "r²SCAN can give a metal moments that are too large, or that the real one lacks, and can choose the wrong order."], "caution": "Some of these results are doubtful; see the notes after them.", "structure": {"cell": {"a": 11.075, "b": 3.31, "c": 7.71, "beta": 112.11}, "sites": [["Sc", "2a", 0, 0, 0], ["Sc", "4i", 0.3305, 0, 0.2089], ["Sc", "4i", 0.3668, 0, 0.6269], ["Ni", "2c", 0, 0, 0.5]], "relaxed_in": "r²SCAN", "starting_structure": "a calculated one from the Alexandria database"}, "values": {"mean_charges_e": {"Sc": null, "Ni": -2.58}, "mean_basin_volumes_Å3": {"Sc": 19.4, "Ni": 29.7}, "electrons_outside_the_atoms_per_formula_unit": null}, "ground_state": {"method": "r²SCAN", "program": "our DFT code", "energy_above_hull_meV_per_atom": 65, "magnetic_order": "ferromagnetic"}, "notes_on_the_results": {"notes": ["The density has maxima away from the nuclei, whose 0.55 electrons per formula unit belong to no atom.", "Some are so faint that a small change of the density could remove them. Sc has +0.63 e with them and about +0.52 without, so its charge is not settled.", "The basins leave out 3% of the cell, where the density is under 0.001 electrons per bohr³ or belongs to no atom."]}, "run_times": {"this_property": ["Our DFT code, r²SCAN single point with Bader charges (6 atoms, 960 k-points, spin-polarised): 72 s on 16 vCPUs (AMD EPYC)."]}}